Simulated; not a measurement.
{"formula": "Ba2CuAu3Al4", "space_group": "P-4m2", "property": "optical response and colour of a metal", "method": {"name": "r²SCAN", "program": "dft", "known_error": "In our tests on 21 metals, its reflectance near 633 nm missed the measured one by 4 percentage points in the median, but by 19 to 28 in copper, TiN and AuAl₂, and in an earlier test by 38 in VN."}, "notes": ["The spectrum is that of independent particles, without local fields or spin–orbit coupling. The free electrons' damping isn't calculated, but taken as 0.1 eV. The transitions between bands are smeared by 0.1 eV, and their lifetimes, which would smooth peaks and dips, are left out.", "A reflectance is a flat surface's at normal incidence, and the colour is that of its mirror reflection in daylight. They and ε are means over polarisations. The film is free-standing and has that mean ε, and the sunlight is AM1.5G. The sphere is far smaller than the wavelength, and a value for a range is a mean over photon energy. The dip is the lowest clear local minimum from 390 to 750 nm, and its place is only rough.", "r²SCAN puts the filled d bands of Au too high, so any transitions from them begin too low, in a true metal by some tenths of an eV.", "The lowest plasmon is taken as the first energy at which ε₁ rises through zero with an ε₂ under 2, or under 5 if that zero is sharp. The strongest peak of energy loss can lie far higher. Over 8 eV ε₁ often grazes zero, so the plasmon can be many eV wide, and another zero could have counted. Its energy hasn't been tested against measurement."], "structure": {"cell": {"a": 4.607, "c": 10.498}, "sites": [["Ba", "2g", 0, 0.5, 0.246], ["Cu", "1a", 0, 0, 0], ["Au", "1b", 0.5, 0.5, 0], ["Au", "2g", 0, 0.5, 0.6268], ["Al", "1c", 0.5, 0.5, 0.5], ["Al", "1d", 0, 0, 0.5], ["Al", "2g", 0, 0.5, 0.8868]], "relaxed_in": "r²SCAN", "starting_structure": "a calculated one from the Alexandria database"}, "values": {"unscreened_plasma_energy_of_free_electrons_eV": 4.1, "least_unscreened_plasma_energy_over_polarisations_eV": 3.28, "polarisation_of_plasmon_and_onset": "across c", "lowest_plasmon_eV": 10.98, "interband_onset_eV": null, "reflectance_percent": {"450 nm": 56, "550 nm": 64, "633 nm": 66, "650 nm": 66}, "permittivity_at_633_nm": {"ε1": -9.9, "ε2": 17}, "dip_in_reflectance": {"wavelength_nm": 560, "reflectance_percent": 63}, "interband_ε2": {"0.5 eV": 86, "0.75 eV": 43, "1 eV": 32, "1.25 eV": 31, "1.5 eV": 26, "2 eV": 16, "3 eV": 6.5, "5 eV": 6.0}, "plasmonic_quality_−ε1/ε2_at_633_nm": 0.58, "colour_CIELAB": {"L*": 84, "a*": -4, "b*": 7, "C*": 8}, "sunlight_absorbed_by_an_opaque_piece_percent": 34, "daylight_through_a_10_nm_film_percent": 28, "width_of_hyperbolic_range_eV": 0.0, "absorption_of_a_small_sphere_in_water_um2_per_um3": {"400 to 700 nm": 25, "700 to 1350 nm": 4.8}, "mean_interband_ε2_from_800_to_2500_nm": 39}, "ground_state": {"method": "r²SCAN", "program": "dft", "energy_above_hull_meV_per_atom": 77, "magnetic_order": "none"}, "notes_on_the_results": {"notes": ["The free electrons' plasma energy is 4.10 eV (4.5 across c and 3.3 along c). The plasmon is given for light polarised across c, where the crystal conducts best. With the transitions between bands, the lowest plasmon lies at 10.98 eV, where that polarisation's ε₁ rises through zero and ε₂, with the free electrons' part, is 1.5.", "For light polarised across c, the ε₂ of the transitions between bands is already over 1 at 0.3 eV, the lowest energy that is looked at, so no onset is given. A clear window, in which it stays under 1 just above the plasmon, is looked for only where the plasmon lies under 5 eV.", "At 633 nm, depending on the polarisation, it reflects 63% across c and 70% along c, a contrast of 7 points.", "The absorption of a small sphere of it in water has no strong, clear peak between 0.5 and 5 eV, but rises to 75 μm² per μm³ by 5 eV. The sphere's plasmon needs ε₁ near −3.5 and a small ε₂.", "From 3.42 eV to 4.21 eV, ε₁ is negative for one polarisation and positive for another, and that is the widest of several such stretches. But to count as hyperbolic it has to be larger in size than ε₂ in both, and no such range is 0.05 eV wide. Within that stretch it comes nearest at 3.71 eV, where ε is −2.4 + 5.6i across c and 2.1 + 5.0i along c."]}, "run_times": {"this_property": ["r²SCAN single point with independent-particle optics (10 atoms, 294 k-points, 147-point k-mesh for the optics, 131 bands, k·p interpolation between the k-points): 97 s on 4 vCPUs (AMD EPYC)."]}}